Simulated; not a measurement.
{"material": "amorphous SiO₂/largely crystalline HfO₂ with an oxide layer of Zr", "family": "dipole layers between amorphous silica and largely crystalline hafnia", "design": {"dopant": "Zr", "codopant": null, "share": 50}, "added_cations_1e14_per_cm2": {"Zr": 7.26}, "method": "Learned potentials made this structure. NEP89 quenched the two films, and PET-MAD relaxed them, and then, with every mass set to 25 u, melted the middle of the stack at 5000 K, held it at 3200 K for 4.5 ps, cooled it to 1400 K in 9 ps and then to 100 K, and relaxed it. r²SCAN at 500 eV (PAW, Γ point, dipole correction) then relaxed it for up to 12 steps, towards 0.12 eV/Å. Atoms tagged 0 stayed where the potentials put them, and those tagged 2 moved as one body. The undoped stacks' and crystalline oxides' values were calculated beforehand in the DFT code, with the same PAW files. A threshold shift is the vacuum step of a blank, which is the same stack with a layer of HfO₂, less this stack's.", "check_against_measurements": "This method missed its check: for six elements, differences between mean shifts were 0.32 V off, where 0.25 was allowed and predicting no change gives 0.44. That supports a large change's direction, and not its size. The other quantities are unchecked. No measured shift was compared for Zr.", "limits": "There is no silicon channel, gate metal or fixed charge, and the layer was put at the interface by hand. The potentials have no explicit long-range electrostatics. PET-MAD's energies favour large dipoles more than r²SCAN's do, so it probably exaggerates differences between layers. The slab's free faces can set its gap. The melt's height is fixed by an assumed volume for each oxide, which the added thickness mostly repeats.", "note": "This is one small glass. Its step scatters from glass to glass by 0.6 to 1.2 V, depending on the layer, so only the mean of many is a prediction. A state's shares are as the DFT code divides it among the atoms, and another division would give other shares.", "zero_of_the_shifts": "The blank only adds HfO₂ to HfO₂, which should shift nothing, yet its vacuum step lies 0.26 ± 0.05 V from that of the stack with no layer, for an unknown cause. So the zero of these shifts is unsure by about that much, and those from the blank were mostly more negative than the measured ones. This layer's mean shift is negative from the blank and positive from the stack with no layer, so the calculation doesn't show which way it moves a threshold.", "threshold_shift_of_all_cells_V": {"mean": -0.075, "standard_error": 0.065, "cells": 125, "mean_from_the_stack_with_no_layer": 0.199}, "r2SCAN": {"vacuum_step_hafnia_less_silica_eV": -0.945, "slab_gap_eV": 4.249, "highest_filled_state_shares": {"O": 0.96, "Si": 0.0, "Hf": 0.04, "Zr": 0.0}, "lowest_empty_state_shares": {"O": 0.33, "Si": 0.0, "Hf": 0.06, "Zr": 0.6}, "threshold_shift_V": -0.884, "largest_force_left_eV_per_angstrom": 0.1, "dopants": {"Zr": {"effective_coordination_number": 4.85, "oxygen_bond_angstrom": 2.053, "share_of_its_oxygens_on_Si": 0.25, "share_of_its_oxygens_on_Hf": 0.61}}, "Si_O_Si_bridges": 44, "oxygens_on_one_Si": 8, "O_O_bonds": 0}, "structure_from_the_learned_potentials": {"cell_angstrom": [10.5, 10.5, 29.0], "elements": "O O Si O O Si O O O O Si Si O Si O O Si Si Si O Si O O O Si Si O O O O Si Si O O O O Si O O O O O Si O Si Si O Si O O O O Si O O O O O O O O Si O Si Si Si O O Si O O O O O Hf O O O O O O Hf Hf Hf Hf O Hf Hf O O O O O O O Hf O Hf O O O O O O Hf O Hf Hf O O Hf O Hf O O O O O Hf Hf Hf O O Hf O O O Hf O O O Hf Hf O O Hf O O O O Hf Hf O O O Zr O O O Zr O Zr O O O O Zr O Zr Zr O O O O O Zr O Zr", "tags": "100111001101111001110010100101000110100000010100001100010110011111110101211221212111122111112222212112211222112221221111111122221112212212112222111111111111111111111111", "positions_angstrom": [[10.268, 6.342, 11.781], [4.109, 6.675, 7.301], [1.584, 4.051, 7.825], [1.077, 8.422, 12.749], [8.242, 6.49, 10.07], [1.214, 7.124, 11.829], [2.352, 7.379, 5.548], [8.678, 5.124, 7.442], [3.426, 2.052, 9.921], [8.22, 3.889, 9.436], [1.629, 8.667, 6.269], [8.812, 7.003, 11.534], [3.39, 0.828, 15.113], [1.405, 8.933, 9.408], [6.498, 0.483, 12.315], [1.655, 8.47, 7.895], [7.398, 9.168, 8.358], [6.125, 6.632, 12.066], [9.19, 9.855, 10.63], [3.576, 4.196, 11.379], [3.836, 0.393, 6.126], [2.869, 3.189, 7.357], [1.395, 2.639, 11.58], [0.127, 3.354, 7.66], [3.534, 5.139, 12.687], [7.943, 5.652, 6.078], [7.91, 9.407, 5.258], [10.416, 9.509, 9.634], [6.96, 10.434, 7.437], [1.66, 7.63, 10.346], [5.672, 6.67, 7.721], [6.789, 10.482, 5.817], [5.194, 10.15, 5.576], [2.401, 10.164, 9.671], [8.409, 0.832, 14.201], [5.534, 3.272, 6.483], [4.528, 10.265, 14.728], [0.074, 8.82, 5.781], [6.182, 8.06, 8.417], [6.534, 6.389, 6.39], [7.602, 4.289, 5.205], [2.514, 9.981, 5.874], [3.943, 3.288, 6.127], [4.829, 10.363, 10.393], [9.007, 8.393, 5.983], [5.397, 9.822, 11.84], [3.984, 0.674, 7.732], [2.973, 6.073, 6.295], [8.116, 2.613, 7.108], [3.692, 1.853, 5.372], [6.808, 2.898, 13.97], [1.799, 4.142, 9.437], [9.042, 3.619, 7.956], [3.614, 4.779, 5.473], [7.008, 1.477, 5.172], [4.888, 6.094, 12.985], [8.846, 6.849, 5.431], [2.289, 6.139, 12.503], [5.98, 0.54, 14.865], [8.65, 8.45, 7.582], [5.913, 5.393, 8.689], [3.713, 0.557, 9.381], [9.436, 0.733, 11.408], [6.901, 1.275, 13.711], [2.532, 3.234, 10.586], [7.218, 5.211, 9.738], [9.015, 8.614, 11.669], [6.272, 5.33, 11.07], [7.038, 2.917, 5.942], [7.817, 9.8, 9.764], [1.665, 5.462, 7.046], [4.399, 9.779, 13.155], [0.441, 5.966, 23.821], [4.06, 7.82, 18.171], [2.666, 4.178, 19.767], [8.082, 7.708, 21.813], [5.361, 0.712, 22.008], [3.526, 4.254, 14.022], [8.126, 2.456, 23.767], [7.317, 9.22, 16.46], [0.436, 2.467, 23.826], [5.689, 9.437, 17.733], [2.692, 7.806, 19.732], [0.198, 6.051, 17.778], [5.272, 5.866, 18.484], [0.434, 9.469, 23.828], [6.834, 4.207, 23.394], [7.902, 7.602, 19.669], [0.949, 2.56, 16.496], [0.704, 0.659, 13.993], [6.732, 9.406, 19.517], [9.298, 7.658, 17.949], [8.082, 4.205, 21.809], [8.126, 9.453, 23.773], [5.361, 4.212, 22.004], [1.584, 7.718, 23.399], [0.111, 0.714, 22.01], [2.818, 0.624, 19.637], [2.832, 7.724, 21.812], [6.721, 2.439, 19.826], [6.986, 5.454, 15.19], [8.082, 0.704, 21.814], [5.361, 7.715, 22.006], [6.633, 4.329, 18.14], [5.315, 2.472, 18.303], [0.109, 7.717, 22.012], [4.246, 2.463, 22.294], [6.832, 7.708, 23.397], [6.739, 0.842, 17.769], [3.967, 6.047, 20.16], [1.582, 0.717, 23.402], [8.131, 5.952, 23.768], [9.497, 2.462, 22.296], [9.118, 7.978, 14.783], [5.685, 2.46, 23.821], [2.877, 9.469, 23.772], [1.5, 2.566, 19.441], [9.214, 2.426, 20.125], [8.009, 4.27, 19.68], [10.409, 2.431, 18.202], [8.261, 0.512, 16.265], [9.258, 0.663, 18.261], [1.522, 5.772, 19.354], [7.802, 0.737, 19.714], [2.832, 4.215, 21.808], [2.882, 5.967, 23.763], [2.879, 2.47, 23.77], [9.499, 5.961, 22.295], [1.448, 7.932, 18.0], [9.2, 6.035, 20.157], [3.981, 2.362, 20.147], [9.495, 9.464, 22.299], [6.83, 0.707, 23.399], [9.228, 9.368, 20.115], [5.688, 5.961, 23.818], [4.249, 5.964, 22.29], [4.031, 4.172, 18.361], [0.111, 4.212, 22.01], [6.684, 5.986, 20.016], [3.918, 9.439, 20.21], [1.586, 4.215, 23.397], [4.244, 9.464, 22.297], [5.684, 9.46, 23.825], [2.832, 0.721, 21.815], [1.799, 8.908, 15.444], [0.145, 9.118, 14.328], [1.422, 9.471, 19.998], [9.742, 4.283, 18.409], [4.277, 0.598, 18.192], [7.962, 7.113, 16.11], [9.654, 3.483, 13.606], [5.128, 4.434, 15.21], [7.659, 6.668, 12.653], [9.307, 5.567, 16.215], [4.553, 9.066, 15.857], [5.175, 2.918, 16.349], [1.604, 0.821, 15.918], [1.477, 0.42, 17.974], [0.058, 9.44, 18.49], [2.906, 7.467, 16.42], [4.492, 5.983, 16.373], [8.668, 2.541, 16.489], [5.829, 8.216, 11.64], [6.643, 7.331, 17.852], [10.142, 10.178, 16.216], [10.414, 1.929, 12.678], [1.592, 6.002, 16.384], [8.478, 3.947, 15.107]]}, "structure_after_r2SCAN": {"cell_angstrom": [10.5, 10.5, 29.0], "elements": "O O Si O O Si O O O O Si Si O Si O O Si Si Si O Si O O O Si Si O O O O Si Si O O O O Si O O O O O Si O Si Si O Si O O O O Si O O O O O O O O Si O Si Si Si O O Si O O O O O Hf O O O O O O Hf Hf Hf Hf O Hf Hf O O O O O O O Hf O Hf O O O O O O Hf O Hf Hf O O Hf O Hf O O O O O Hf Hf Hf O O Hf O O O Hf O O O Hf Hf O O Hf O O O O Hf Hf O O O Zr O O O Zr O Zr O O O O Zr O Zr Zr O O O O O Zr O Zr", "tags": "100111001101111001110010100101000110100000010100001100010110011111110101211221212111122111112222212112211222112221221111111122221112212212112222111111111111111111111111", "positions_angstrom": [[10.268, 6.297, 11.677], [4.109, 6.675, 7.301], [1.584, 4.051, 7.825], [1.133, 8.356, 12.586], [8.199, 6.47, 10.053], [1.25, 7.013, 11.739], [2.352, 7.379, 5.548], [8.678, 5.124, 7.442], [3.476, 1.985, 9.904], [8.236, 3.858, 9.424], [1.629, 8.667, 6.269], [8.794, 6.944, 11.52], [3.411, 0.495, 14.986], [1.442, 8.844, 9.428], [6.529, 0.224, 12.191], [1.655, 8.47, 7.895], [7.398, 9.168, 8.358], [6.128, 6.487, 12.001], [9.205, 9.756, 10.649], [3.637, 4.179, 11.253], [3.836, 0.393, 6.126], [2.869, 3.189, 7.357], [1.498, 2.56, 11.574], [0.127, 3.354, 7.66], [3.546, 5.04, 12.607], [7.943, 5.652, 6.078], [7.91, 9.407, 5.258], [10.427, 9.317, 9.695], [6.96, 10.434, 7.437], [1.775, 7.489, 10.268], [5.672, 6.67, 7.721], [6.789, 10.482, 5.817], [5.194, 10.15, 5.576], [2.376, 10.13, 9.686], [8.428, 0.486, 14.094], [5.534, 3.272, 6.483], [4.542, 9.934, 14.592], [0.074, 8.82, 5.781], [6.182, 8.06, 8.417], [6.534, 6.389, 6.39], [7.602, 4.289, 5.205], [2.514, 9.981, 5.874], [3.943, 3.288, 6.127], [4.836, 10.216, 10.289], [9.007, 8.393, 5.983], [5.403, 9.612, 11.704], [3.984, 0.674, 7.732], [2.973, 6.073, 6.295], [8.116, 2.613, 7.108], [3.692, 1.853, 5.372], [6.827, 2.565, 13.874], [1.794, 4.086, 9.435], [9.042, 3.619, 7.956], [3.614, 4.779, 5.473], [7.008, 1.477, 5.172], [4.865, 6.017, 12.91], [8.846, 6.849, 5.431], [2.251, 5.995, 12.486], [6.011, 0.181, 14.736], [8.65, 8.45, 7.582], [5.913, 5.393, 8.689], [3.709, 0.486, 9.362], [9.494, 0.663, 11.349], [6.932, 0.954, 13.604], [2.582, 3.174, 10.541], [7.22, 5.158, 9.719], [8.978, 8.558, 11.736], [6.319, 5.146, 11.072], [7.038, 2.917, 5.942], [7.842, 9.752, 9.772], [1.665, 5.462, 7.046], [4.404, 9.517, 13.005], [0.38, 5.525, 23.647], [4.018, 7.417, 17.998], [2.629, 3.75, 19.595], [8.02, 7.267, 21.638], [5.3, 0.271, 21.833], [3.554, 4.055, 13.867], [8.064, 2.015, 23.592], [7.297, 8.82, 16.304], [0.374, 2.026, 23.652], [5.641, 9.015, 17.573], [2.648, 7.372, 19.559], [0.173, 5.649, 17.619], [5.237, 5.449, 18.317], [0.373, 9.028, 23.653], [6.772, 3.766, 23.22], [7.859, 7.181, 19.503], [0.955, 2.18, 16.378], [0.735, 0.402, 13.909], [6.687, 8.986, 19.349], [9.264, 7.256, 17.786], [8.02, 3.764, 21.634], [8.064, 9.012, 23.598], [5.299, 3.771, 21.83], [1.522, 7.277, 23.224], [0.05, 0.273, 21.836], [2.778, 0.195, 19.474], [2.77, 7.282, 21.637], [6.672, 2.026, 19.652], [6.981, 5.091, 15.065], [8.02, 0.263, 21.64], [5.299, 7.274, 21.832], [6.613, 3.916, 17.952], [5.272, 2.052, 18.129], [0.047, 7.276, 21.837], [4.184, 2.022, 22.119], [6.77, 7.267, 23.223], [6.688, 0.426, 17.609], [3.93, 5.622, 19.983], [1.52, 0.276, 23.227], [8.069, 5.511, 23.593], [9.435, 2.021, 22.121], [9.163, 7.607, 14.654], [5.623, 2.019, 23.647], [2.816, 9.028, 23.597], [1.455, 2.156, 19.292], [9.162, 1.994, 19.949], [7.97, 3.848, 19.5], [10.358, 2.009, 18.054], [8.226, 0.123, 16.137], [9.205, 0.226, 18.116], [1.499, 5.353, 19.184], [7.742, 0.314, 19.553], [2.771, 3.774, 21.634], [2.821, 5.526, 23.588], [2.818, 2.029, 23.596], [9.437, 5.52, 22.121], [1.407, 7.515, 17.829], [9.161, 5.616, 19.976], [3.937, 1.929, 19.967], [9.433, 9.023, 22.124], [6.769, 0.266, 23.224], [9.18, 8.931, 19.952], [5.627, 5.52, 23.644], [4.188, 5.523, 22.115], [4.003, 3.751, 18.193], [0.049, 3.771, 21.836], [6.644, 5.561, 19.842], [3.878, 9.008, 20.031], [1.525, 3.774, 23.222], [4.183, 9.023, 22.122], [5.622, 9.019, 23.65], [2.77, 0.28, 21.64], [1.765, 8.541, 15.286], [0.094, 8.849, 14.19], [1.374, 9.029, 19.844], [9.726, 3.872, 18.254], [4.22, 0.171, 18.008], [7.954, 6.765, 15.959], [9.697, 3.244, 13.561], [5.142, 4.063, 15.083], [7.643, 6.568, 12.628], [9.291, 5.194, 16.084], [4.553, 8.704, 15.679], [5.141, 2.516, 16.18], [1.632, 0.454, 15.813], [1.424, 0.016, 17.851], [0.018, 9.023, 18.339], [2.858, 7.074, 16.241], [4.474, 5.595, 16.233], [8.652, 2.141, 16.401], [5.844, 8.027, 11.461], [6.608, 6.922, 17.686], [10.132, 9.827, 16.068], [10.542, 1.757, 12.638], [1.576, 5.597, 16.223], [8.474, 3.585, 15.046]]}, "run_times": ["melt and quench of 2 cells with the learned potential PET-MAD, 64 runs (168 atoms): 2,068 to 5,684 s each on 4 vCPUs (AMD EPYC, Intel Xeon).", "r²SCAN relaxation, 127 runs (168 atoms): 86 to 1,013 s each on 16 vCPUs (AMD EPYC, Intel Xeon).", "HSE06 single point, 4 runs (168 atoms): 453 to 601 s each on 16 vCPUs (AMD EPYC)."]}